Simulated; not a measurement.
{"formula": "Sr2MnCu3Ge4", "space_group": "P-4m2", "property": "magnetic moments under pressure", "method": {"name": "r²SCAN, from cells of slightly less and more volume with the shape and atoms relaxed, at 0 K", "program": "dft", "known_error": "In our tests of r²SCAN on three strongly magnetic metals, the net moment's fall with pressure was within 12% of the measured one in two of them, but three times too small in YFe₂, and in 29 crystals whose d ln m/d ln V was 1 or more, another meta-GGA found no magnetic order in half, and typically differed by a factor of two in the rest."}, "notes": ["The remaining notes are on the crystal's structure and ground state.", "r²SCAN can give a metal moments that are too large, or that the real one lacks, and can choose the wrong order."], "structure": {"cell": {"a": 4.261, "c": 10.403}, "sites": [["Sr", "2g", 0, 0.5, 0.2528], ["Mn", "1a", 0, 0, 0], ["Cu", "1b", 0.5, 0.5, 0], ["Cu", "2g", 0, 0.5, 0.6275], ["Ge", "1c", 0.5, 0.5, 0.5], ["Ge", "1d", 0, 0, 0.5], ["Ge", "2g", 0, 0.5, 0.8696]], "relaxed_in": "r²SCAN", "starting_structure": "a calculated one from the Alexandria database"}, "values": {"log_moment_slope_with_log_volume": 0.59, "hydrostatic_bulk_modulus_GPa": 75.0}, "ground_state": {"method": "r²SCAN", "program": "dft", "energy_above_hull_meV_per_atom": 39, "magnetic_order": "antiferromagnetic"}, "notes_on_the_results": {"notes": ["With 2% less and more volume (steps of 0.02 in ln V), and the shape and atoms relaxed, in the same magnetic order, the pressure changes by +1.57 and −1.43 GPa, which is a bulk modulus of 75.0 GPa. Each 1% of volume changes a by 0.35% and c by 0.31%.", "The integral of the spin density's size, which is 0.48 μB per atom, changes by −1.20% when squeezed and by +1.16% when stretched, so d ln m/d ln V is 0.59."]}, "run_times": {"this_property": ["r²SCAN relaxation in a fixed cell, 5 runs (20 atoms, 256 k-points, spin-polarised): from 48 s (1 step) to 88 s (4 steps) on 16 vCPUs (AMD EPYC), summing to 6.2 min."]}}